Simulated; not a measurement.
{"property": "hyperfine couplings of a paramagnetic defect, as ESR and ENDOR would see them", "host": "α-quartz SiO₂", "formula": "SiO2", "defect": "F on a site of O next to S on a site of O", "symbol": "F_O–S_O", "charge": 0, "spin_S": "1/2", "method": "Every coupling is calculated by DFT, and not measured, in the plane-wave PAW program VASP 6.6.1 (a patched build), with the tensors as in Szász, Hornos, Marsman and Gali (Phys. Rev. B 88, 075202). Each is under its method's name: the screened hybrid HSE06; DD-PBE0, an unscreened hybrid with a share of 1/ε∞ = 0.417 of exact exchange (with ε∞ from r²SCAN in our DFT code); the meta-GGA r²SCAN; or the GGA PBEsol. With less exact exchange a trapped carrier tends to spread further. The cell has 144 sites, on r²SCAN's lattice from our DFT code, with the Γ point alone, a cutoff of 400 eV and the PAW files F, O, S_GW and Si_GW. The starting structure and the spin came from an earlier search over sites, shapes and spins, in r²SCAN and HSE06 in our DFT code. HSE06 relaxed it at that spin, aiming at forces under 0.05 eV/Å. Each method was then made self-consistent at that one structure and spin, from HSE06's orbitals. The contact term includes VASP's perturbative term for the core's polarisation at F and O, which VASP finds with a GGA's potential in every method. It leaves out the frozen core's polarisation at S and Si. The calculation is scalar-relativistic, with no spin–orbit coupling, and so has no g shift and no orbital term. It has no vibrations either. Nuclear spins, moments and abundances are from EasySpin's table, after Stone (IAEA INDC(NDS)-0658 and 0650).", "lab_check": "For nuclei other than transition-metal guests' own, the method passed its check against 73 measured couplings of 45 centres: HSE06's median error in a coupling's size was 7%, with 65 within 30%. DD-PBE0's was 7%, r²SCAN's 10% and PBEsol's 19%. HSE06's median error in 16 measured quadrupole couplings' sizes was 8%, and 58 of 71 centres had the point group of their source's model. Signs weren't checked, and many of the measured values were read from abstracts or from others' tables. Another 8 measured centres have no finished calculation.", "known_error": "In tests in HSE06 on a few centres, the largest coupling of the atom with the most spin changed by up to 7% in a cell twice as large (5 centres, in SiC, AlN, Si₃N₄ and HfO₂), by up to 3% with a higher cutoff and finer grids (9 centres), and by under 1% when relaxed further (10). In the first two of those tests, weaker couplings changed by up to 11% and 6%. All of those were at the Γ point. For five more centres in smaller cells of InGaZnO₄, In₂O₃ and ZnO, three of them at a mean-value point, the higher cutoff and finer grids changed none by over 4%. In narrower gaps the spin reaches further, and the errors are larger: for Se⁺ in Si, in PBEsol, 512 sites on a mesh changed the nearest Si's coupling by about 20%, and a weaker one by over a factor of two. Each PAW file was tested on a few small radicals or free ions, against all-electron X2C in PySCF in the same functional, with the coupling's operator by our own code. Each isotope below has VASP's error in a for the worst test with s-like spin, and for the worst with pure p or d spin, whose a comes from polarisation alone, where there was such a test. Those errors are percentages of the all-electron HSE06 value, and a positive one lies on the side away from zero. With p or d spin, much of r²SCAN's and PBEsol's difference from HSE06 in a is this error in the core's treatment, so b and the atoms' spins compare the functionals more fairly. The field gradients weren't tested in that way. Quadrupole couplings of B, Zn, Ga, Ge and In may be somewhat off. Searching 61 defects again, with three times the random moves, found a lower state at 7 of their 183 stable charges (4%).", "definitions": "Couplings are for H = S·A·I, with the state's whole spin S, and include the sign of the isotope's magnetic moment. The isotropic part a is the contact term. The axial part b is half of the dipolar principal value of largest size, so an axial tensor has a + 2b along its axis and a − b across it. At g = 2, 28.0 MHz splits a line by 1 mT. Vzz is the electric field gradient's principal value of largest size, and η is |Vxx − Vyy|/|Vzz|. In the methods other than HSE06, b and Vzz are from the principal values whose axes lie nearest to HSE06's. An atom's spin is the net spin, in electrons, of all the space that is nearer to it than to any other atom, so a vacancy's is shared among its neighbours. The parts by angular momentum are those within its PAW sphere, which misses much of a diffuse orbital and can take in some of a neighbour's. Places are in Å from the defect's middle. They and the axes are in the Cartesian frame of the primitive cell below. A small v is a vacancy.", "notes": ["In the search this charge was never the lowest, at any Fermi level in the gap, so it would be seen only out of equilibrium, as after light or irradiation."], "structure_in_HSE06": {"in_words": "One F lies 0.41 Å from a 2-fold site of O, with 1 Si at 1.58 Å. One S lies 0.56 Å from a 2-fold site of O, with 2 Si at 2.07 to 2.11 Å. Those two atoms are 2.78 Å apart.", "atoms_as_element_x_y_z_spin": ["F -0.20 0.46 -1.29 0.00", "S 0.20 -0.46 1.29 0.13", "Si 0.34 1.89 -1.68 0.00", "Si 0.40 -2.35 2.13 0.00", "Si -1.86 -0.50 0.86 0.59"]}, "spin_on_all_atoms_by_element": {"HSE06": {"F": 0.0, "O": 0.26, "S": 0.13, "Si": 0.6}, "DD-PBE0": {"F": 0.0, "O": 0.26, "S": 0.13, "Si": 0.61}, "r²SCAN": {"F": 0.0, "O": 0.26, "S": 0.13, "Si": 0.6}, "PBEsol": {"F": 0.0, "O": 0.28, "S": 0.13, "Si": 0.58}}, "isotopes": {"³³S": {"I": "3/2", "γ/2π_MHz/T": 3.272, "Q_barn": -0.0678, "natural_abundance_percent": 0.76, "tests_on_radicals": {"with s-like spin": {"all_electron_a_in_HSE06_MHz": 230, "VASP's_error_percent": {"HSE06": 1, "r²SCAN": -3, "PBEsol": 3}}, "with pure p spin": {"all_electron_a_in_HSE06_MHz": 34.3, "VASP's_error_percent": {"HSE06": -1, "r²SCAN": -18, "PBEsol": 18}}, "VASP's_error_in_b_in_HSE06_percent": 0}}, "¹⁹F": {"I": "1/2", "γ/2π_MHz/T": 40.078, "natural_abundance_percent": 100.0, "tests_on_radicals": {"with s-like spin": {"all_electron_a_in_HSE06_MHz": 999, "VASP's_error_percent": {"HSE06": -1, "r²SCAN": 7, "PBEsol": 0}}, "with pure p spin": {"all_electron_a_in_HSE06_MHz": 153, "VASP's_error_percent": {"HSE06": 32, "r²SCAN": 205, "PBEsol": 59}}, "VASP's_error_in_b_in_HSE06_percent": 1}}, "²⁹Si": {"I": "1/2", "γ/2π_MHz/T": -8.465, "natural_abundance_percent": 4.6832, "tests_on_radicals": {"with s-like spin": {"all_electron_a_in_HSE06_MHz": -416, "VASP's_error_percent": {"HSE06": 1, "r²SCAN": -5, "PBEsol": 2}}, "with pure p spin": {"all_electron_a_in_HSE06_MHz": -145, "VASP's_error_percent": {"HSE06": 3, "r²SCAN": -15, "PBEsol": 8}}, "VASP's_error_in_b_in_HSE06_percent": -1}}, "¹⁷O": {"I": "5/2", "γ/2π_MHz/T": -5.774, "Q_barn": -0.0256, "natural_abundance_percent": 0.038, "tests_on_radicals": {"with s-like spin": {"all_electron_a_in_HSE06_MHz": -275, "VASP's_error_percent": {"HSE06": 3, "r²SCAN": 15, "PBEsol": 6}}, "with pure p spin": {"all_electron_a_in_HSE06_MHz": -58.8, "VASP's_error_percent": {"HSE06": 5, "r²SCAN": 69, "PBEsol": 19}}, "VASP's_error_in_b_in_HSE06_percent": 2}}}, "about_the_shells": "No symmetry was imposed on the runs. The approximate point group has those of the crystal's operations that keep the nearby atoms within 0.07 Å (0.2 Å in a flexible network, if its bonds match), and the main spins and their couplings within 15%, in HSE06 or on a mesh if one was run. Spins and tensors are averaged over it, since the supercell and its k-point often have less symmetry than the defect. Where they split like nuclei by more than that, the group found is too low. A shell is the nuclei of one element that lie about as far from the defect's middle and whose principal values match within about 5% of the largest, by symmetry or by chance. Its values are their mean, and its place, neighbours and axis are those of one of them. Only the defect's own atoms, those with the most spin and the most strongly coupled are given, and none that lies nearly as close to the defect's image in the next cell. The values are for one frozen structure, whose spin can be gathered on fewer atoms than ESR finds. A real centre that hops or tunnels between like distortions shows their average, and one on another of the host's sites may differ.", "approximate_point_group": "C1", "shells": [{"nucleus": "³³S", "count": 1, "role": "the defect's own", "place_Å": "0.20 -0.46 1.29", "from_the_nearest_atom_with_the_most_spin_Å": 2.11, "neighbours": "2 Si at 2.07 to 2.11 Å", "spin_on_each_atom": {"HSE06": 0.132, "DD-PBE0": 0.13, "r²SCAN": 0.13, "PBEsol": 0.134}, "spin_in_its_sphere_in_HSE06": {"s": 0.004, "p": 0.089, "d": 0.001}, "isotropic_a_MHz": {"HSE06": 10.5, "DD-PBE0": 11.2, "r²SCAN": 15.7, "PBEsol": 12.4}, "axial_b_MHz": {"HSE06": 15.9, "DD-PBE0": 15.9, "r²SCAN": 15.4, "PBEsol": 15.6}, "principal_values_in_HSE06_MHz": [42.4, -5.68, -5.21], "axis_of_b_in_HSE06": "0.98 0.13 -0.14", "quadrupole_coupling_eQVzz/h_MHz": {"HSE06": 21.5, "DD-PBE0": 21.7, "r²SCAN": 20.5, "PBEsol": 20.5}, "η_in_HSE06": 0.37}, {"nucleus": "¹⁹F", "count": 1, "role": "the defect's own", "place_Å": "-0.20 0.46 -1.29", "from_the_nearest_atom_with_the_most_spin_Å": 2.88, "neighbours": "1 Si at 1.58 Å", "spin_on_each_atom": {"HSE06": 0.001, "DD-PBE0": 0.001, "r²SCAN": 0.001, "PBEsol": 0.001}, "isotropic_a_MHz": {"HSE06": -2.71, "DD-PBE0": -4.18, "r²SCAN": -2.37, "PBEsol": 0.65}, "core's_part_of_a_in_HSE06_MHz": 0.32, "axial_b_MHz": {"HSE06": 1.23, "DD-PBE0": 1.27, "r²SCAN": 1.17, "PBEsol": 1.18}, "principal_values_in_HSE06_MHz": [-4.02, -3.86, -0.25], "axis_of_b_in_HSE06": "-0.55 -0.38 0.75"}, {"nucleus": "²⁹Si", "count": 1, "role": "the one with the most spin in HSE06", "place_Å": "-1.86 -0.50 0.86", "neighbours": "2 O at 1.62 to 1.64 Å and 1 S at 2.11 Å", "spin_on_each_atom": {"HSE06": 0.592, "DD-PBE0": 0.603, "r²SCAN": 0.592, "PBEsol": 0.562}, "spin_in_its_sphere_in_HSE06": {"s": 0.115, "p": 0.167, "d": 0.014}, "isotropic_a_MHz": {"HSE06": -1062, "DD-PBE0": -1086, "r²SCAN": -1088, "PBEsol": -1015}, "axial_b_MHz": {"HSE06": -59.9, "DD-PBE0": -62.2, "r²SCAN": -59.0, "PBEsol": -54.4}, "principal_values_in_HSE06_MHz": [-1181, -1003, -1001], "axis_of_b_in_HSE06": "-0.49 -0.50 0.71"}, {"nucleus": "¹⁷O", "count": 1, "place_Å": "-2.26 -1.18 -0.56", "from_the_nearest_atom_with_the_most_spin_Å": 1.62, "neighbours": "2 Si at 1.61 to 1.62 Å", "spin_on_each_atom": {"HSE06": 0.068, "DD-PBE0": 0.067, "r²SCAN": 0.068, "PBEsol": 0.071}, "spin_in_its_sphere_in_HSE06": {"s": 0.007, "p": 0.046}, "isotropic_a_MHz": {"HSE06": -66.1, "DD-PBE0": -66.8, "r²SCAN": -69.9, "PBEsol": -66.2}, "core's_part_of_a_in_HSE06_MHz": 7.21, "axial_b_MHz": {"HSE06": -10.6, "DD-PBE0": -10.7, "r²SCAN": -10.9, "PBEsol": -10.4}, "principal_values_in_HSE06_MHz": [-87.4, -56.2, -54.7], "axis_of_b_in_HSE06": "-0.22 -0.21 0.95", "quadrupole_coupling_eQVzz/h_MHz": {"HSE06": -5.37, "DD-PBE0": -5.48, "r²SCAN": -5.12, "PBEsol": -5.07}, "η_in_HSE06": 0.14}, {"nucleus": "¹⁷O", "count": 1, "place_Å": "-3.23 -2.17 2.91", "from_the_nearest_atom_with_the_most_spin_Å": 2.97, "neighbours": "2 Si at 1.60 to 1.61 Å", "spin_on_each_atom": {"HSE06": 0.081, "DD-PBE0": 0.082, "r²SCAN": 0.082, "PBEsol": 0.084}, "spin_in_its_sphere_in_HSE06": {"s": 0.006, "p": 0.03}, "isotropic_a_MHz": {"HSE06": -54.6, "DD-PBE0": -55.5, "r²SCAN": -60.4, "PBEsol": -55.3}, "core's_part_of_a_in_HSE06_MHz": 4.57, "axial_b_MHz": {"HSE06": -6.91, "DD-PBE0": -6.92, "r²SCAN": -7.5, "PBEsol": -6.99}, "principal_values_in_HSE06_MHz": [-68.4, -47.8, -47.6], "axis_of_b_in_HSE06": "-0.48 -0.57 0.67", "quadrupole_coupling_eQVzz/h_MHz": {"HSE06": -5.75, "DD-PBE0": -5.85, "r²SCAN": -5.5, "PBEsol": -5.42}, "η_in_HSE06": 0.03}, {"nucleus": "¹⁷O", "count": 1, "place_Å": "-2.25 1.09 0.86", "from_the_nearest_atom_with_the_most_spin_Å": 1.64, "neighbours": "2 Si at 1.62 to 1.64 Å", "spin_on_each_atom": {"HSE06": 0.063, "DD-PBE0": 0.062, "r²SCAN": 0.063, "PBEsol": 0.066}, "spin_in_its_sphere_in_HSE06": {"s": 0.004, "p": 0.046}, "isotropic_a_MHz": {"HSE06": -35.5, "DD-PBE0": -36.7, "r²SCAN": -39.5, "PBEsol": -34.7}, "core's_part_of_a_in_HSE06_MHz": 7.97, "axial_b_MHz": {"HSE06": -10.6, "DD-PBE0": -10.6, "r²SCAN": -10.8, "PBEsol": -10.4}, "principal_values_in_HSE06_MHz": [-56.8, -25.4, -24.4], "axis_of_b_in_HSE06": "0.36 0.79 -0.49", "quadrupole_coupling_eQVzz/h_MHz": {"HSE06": -4.7, "DD-PBE0": -4.8, "r²SCAN": -4.48, "PBEsol": -4.44}, "η_in_HSE06": 0.47}, {"nucleus": "¹⁷O", "count": 1, "place_Å": "-5.08 -0.90 1.52", "from_the_nearest_atom_with_the_most_spin_Å": 3.3, "neighbours": "2 Si at 1.62 Å", "spin_on_each_atom": {"HSE06": 0.015, "DD-PBE0": 0.015, "r²SCAN": 0.015, "PBEsol": 0.016}, "spin_in_its_sphere_in_HSE06": {"s": 0.001, "p": 0.004}, "isotropic_a_MHz": {"HSE06": -7.1, "DD-PBE0": -6.78, "r²SCAN": -8.11, "PBEsol": -8.12}, "core's_part_of_a_in_HSE06_MHz": 0.59, "axial_b_MHz": {"HSE06": -1.16, "DD-PBE0": -1.16, "r²SCAN": -1.27, "PBEsol": -1.12}, "principal_values_in_HSE06_MHz": [-9.42, -5.96, -5.93], "axis_of_b_in_HSE06": "0.98 0.10 -0.15", "quadrupole_coupling_eQVzz/h_MHz": {"HSE06": -5.38, "DD-PBE0": -5.46, "r²SCAN": -5.13, "PBEsol": -5.1}, "η_in_HSE06": 0.2}, {"nucleus": "¹⁷O", "count": 1, "place_Å": "2.96 0.94 0.93", "from_the_nearest_atom_with_the_most_spin_Å": 5.04, "neighbours": "2 Si at 1.61 Å", "spin_on_each_atom": {"HSE06": 0.006, "DD-PBE0": 0.006, "r²SCAN": 0.006, "PBEsol": 0.007}, "spin_in_its_sphere_in_HSE06": {"p": 0.002}, "isotropic_a_MHz": {"HSE06": -3.48, "DD-PBE0": -3.24, "r²SCAN": -4.17, "PBEsol": -4.29}, "core's_part_of_a_in_HSE06_MHz": 0.28, "axial_b_MHz": {"HSE06": -0.5, "DD-PBE0": -0.47, "r²SCAN": -0.55, "PBEsol": -0.54}, "principal_values_in_HSE06_MHz": [-4.47, -2.99, -2.98], "axis_of_b_in_HSE06": "0.86 0.50 -0.12", "quadrupole_coupling_eQVzz/h_MHz": {"HSE06": -5.59, "DD-PBE0": -5.68, "r²SCAN": -5.34, "PBEsol": -5.3}, "η_in_HSE06": 0.14}], "agreement_between_methods": {"about": "Each is against HSE06. The overlap is 1 − Σ|s − s′|/Σ(|s| + |s′|) over all atoms, and is 1 where their spins are the same. The counts and the mean are over the shells above that have a principal value of 5 MHz or more in HSE06, and the mean is of the changes' sizes, in the principal value whose axis lies nearest to that of HSE06's largest.", "DD-PBE0": {"overlap_of_the_atoms'_spins": 0.99, "shells_with_the_same_sign_of_a": "6 of 6", "same_strongest_shell": true, "mean_change_in_the_largest_principal_value_percent": 2}, "r²SCAN": {"overlap_of_the_atoms'_spins": 1.0, "shells_with_the_same_sign_of_a": "6 of 6", "same_strongest_shell": true, "mean_change_in_the_largest_principal_value_percent": 8}, "PBEsol": {"overlap_of_the_atoms'_spins": 0.97, "shells_with_the_same_sign_of_a": "6 of 6", "same_strongest_shell": true, "mean_change_in_the_largest_principal_value_percent": 4}}, "host_crystal": {"space_group": "P3_221", "primitive_cell_Å": ["4.9192 0.0000 0.0000", "-2.4596 4.2602 0.0000", "0.0000 0.0000 5.4160"], "supercell_matrix": [[-2, 1, 0], [-2, -3, 0], [2, 1, 2]], "nearest_image_Å": 13}, "run_times": ["a rough start in PBEsol or PBEsol+U, an HSE06 relaxation, and the couplings in HSE06 and then in the three other methods, in VASP (144 atoms): 4,899 s on 16 vCPUs (AMD EPYC)."]}